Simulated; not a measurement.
{"formula": "Zr9Mo4Fe", "space_group": "P6_3/mmc", "property": "orbital make-up of the electronic states", "method": {"name": "r²SCAN, with Löwdin's projections of the states", "program": "our DFT code", "known_error": "In our tests on 61 crystals, our DFT code and VASP agreed within 0.05 eV on a centre and 1 point on a share nine times in ten, but another choice of orbitals often changes a share by 10 to 60% of itself, and typically moves a centre by 0.1 eV, or by 0.3 for an early metal's d and 0.7 for a metal's p."}, "notes": ["Our DFT code projects the states on free atoms' orbitals, made orthogonal by Löwdin's method, and our own script averages over energy, so counts and shares are approximate.", "A shell's centre is the mean energy of the middle 80% of its filled states, over all its element's atoms, and its marks are the means around their 10% and 90% points. Its count includes its share of the bonds, so a formally empty shell has one too.", "Energies are from the Fermi level, and states are counted down to −12 eV, or −17 for Zr 4d and Mo 4d. A shell may have gaps between its marks, so its centre is a mean and needn't be a level. Weight in a distant band can pull a mark far out, and the centre too.", "Densities of states are of both spins, and are converged to about 5%, except beside narrow peaks and in dips. Those at the Fermi level are averaged over about 0.1 eV, so beside a steep edge they take in its tail.", "The rest of the states lies in shells that aren't named, such as most elements' outer s, or in no orbital, as between the atoms. Most metals' empty p shells aren't projected on, so their neighbours' counts and shares take in part of that weight.", "The remaining notes are on the crystal's structure and ground state.", "r²SCAN puts the magnetic metals Cr, Fe and Co too low in energy beside many of their compounds, so one that has been made can seem unstable, most of all where that element is among its competing phases.", "r²SCAN can give a metal moments that are too large, or that the real one lacks, and can choose the wrong order."], "caution": "The crystal's structure or ground state is in some doubt; see the notes after the results.", "structure": {"cell": {"a": 8.832, "c": 8.353}, "sites": [["Zr", "6h", 0.541, 0.082, 0.25], ["Zr", "12k", 0.2007, 0.4014, 0.0585], ["Mo", "2a", 0, 0, 0], ["Mo", "6h", 0.8902, 0.7804, 0.25], ["Fe", "2c", "1/3", "2/3", 0.25]], "relaxed_in": "r²SCAN", "starting_structure": "a calculated one from the Materials Project"}, "values": {"filled_shells": {"Zr 4d": {"electrons_per_atom": 3.0, "centre_eV": -1.57, "lower_mark_eV": -3.2, "upper_mark_eV": -0.3}, "Mo 4d": {"electrons_per_atom": 5.3, "centre_eV": -2.05, "lower_mark_eV": -3.6, "upper_mark_eV": -0.6}, "Fe 3d": {"electrons_per_atom": 6.9, "centre_eV": -1.87, "lower_mark_eV": -2.9, "upper_mark_eV": -0.6}}, "states_at_the_fermi_level_per_eV_per_atom": 0.94, "mean_states_per_eV_per_atom_in_ranges_from_the_fermi_level": {"−1.5 to 0 eV": 1.26, "−0.3 to 0 eV": 0.99, "0 to 0.3 eV": 0.92, "0 to 1.5 eV": 1.0}, "shares_at_the_fermi_level_percent": {"Zr 4d": 53, "Mo 4d": 24, "Fe 3d": 7, "the rest": 16}, "states_at_the_fermi_level_per_eV_per_atom_of_its_element": {"Zr 4d": 0.78, "Mo 4d": 0.78, "Fe 3d": 0.95}}, "ground_state": {"method": "r²SCAN", "program": "our DFT code", "energy_above_hull_meV_per_atom": 38, "magnetic_order": "ferromagnetic", "kind_of_order_is_decided_in_this_method": false}, "notes_on_the_results": {"notes": ["Within 1.5 eV of the Fermi level the density of states, per eV and atom and averaged over about 0.1 eV, is highest (1.61) at −1.45 eV. It stays above half of that from −2.28 to +0.23 eV, which reaches beyond those 1.5 eV. Within 1.5 eV of the Fermi level it is lowest (0.74) at +0.35 eV.", "The remaining notes are on the crystal's structure and ground state.", "The magnetic order is undecided, since the lowest states are too close to rank with confidence."]}, "run_times": {"this_property": ["Our DFT code, r²SCAN single point with density of states, 2 runs (28 atoms, 648-point k-mesh for the density of states, spin-polarised): 4.2 min (5×5×5 k-mesh) and 6.1 min (7×7×7 k-mesh) on 16 vCPUs (AMD EPYC)."]}}